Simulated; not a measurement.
{"formula": "CsRbBeF4", "space_group": "P2_1/m", "property": "refractive index and optical absorption", "method": {"name": "r²SCAN by independent particles, moved to HSE06's gap, without excitons, local fields, phonons or spin–orbit coupling", "program": "dft", "known_error": "In our tests on 54 crystals with direct gaps over 1.2 eV, it missed the refractive index measured below the gap by 3% on average, while Abbe numbers were about a quarter too high, and absorption near the edge was often only half the measured."}, "notes": ["The onsets rest on HSE06's gap, which is too narrow in such halides, and leave out excitons, which lower a real edge and so take back part of that error. In our tests on five, that gap lay from 1.5 eV under the measured edge of absorption to 0.3 above it.", "The remaining notes are on the crystal's structure and ground state.", "The gap of a halide in r²SCAN is typically 25 to 35% too narrow, by our tests."], "caution": "The crystal's structure or ground state is in some doubt; see the notes after the results.", "values": {"refractive_index_at_long_wavelengths": 1.43, "electronic_permittivity": 2.03, "refractive_index_at_589_nm": 1.43, "birefringence_at_long_wavelengths": 0.006, "birefringence_at_589_nm": 0.006, "abbe_number": 100, "onset_of_direct_absorption_at_1_per_μm_eV": 9.17, "onset_above_band_gap_eV": 0.46, "onset_of_direct_absorption_at_10_per_μm_eV": 10.06, "direct_absorption_at_589_nm_per_μm": 0, "efficiency_of_an_ideal_solar_cell_0.5_μm_thick_by_direct_absorption_percent": 0.0}, "structure": {"cell": {"a": 5.691, "b": 5.807, "c": 8.013, "beta": 95.28}, "sites": [["Cs", "2e", 0.2625, 0.25, 0.1236], ["Rb", "2e", 0.7903, 0.25, 0.5162], ["Be", "2e", 0.2904, 0.25, 0.7134], ["F", "2e", 0.2994, 0.25, 0.5171], ["F", "2e", 0.543, 0.25, 0.8018], ["F", "4f", 0.1535, 0.033, 0.7615]], "relaxed_in": "r²SCAN", "starting_structure": "a calculated one from the Alexandria database"}, "ground_state": {"method": "r²SCAN", "program": "dft", "energy_above_hull_meV_per_atom": 20, "magnetic_order": "none"}, "notes_on_the_results": {"notes": ["Every transition is moved up by 1.26 eV, which makes the least direct gap 8.74 eV, as in HSE06. The band gap in HSE06 is 8.71 eV, and without phonons nothing is absorbed between the two.", "The transition across r²SCAN's least direct gap, at Γ, is weak: its Kane energy 2|p|²/m is 0.01 eV, as a mean over polarisations. The first transition at that point whose mean Kane energy is 1 eV or more lies 0.43 eV higher.", "Direct absorption that is under 1 per μm, but can still matter in a thick piece, begins at the least direct gap of 8.74 eV.", "Some polarisation reaches 1 per μm at 9.14 eV, and at 9.28 eV all of them do, a spread of 0.14 eV.", "Up to 16 eV, the mean ε₂, smoothed, has peaks of 1.5 at 11.8 eV and 3.5 at 15.6 eV.", "The remaining notes are on the crystal's structure and ground state.", "The crystal's relaxation moved far from the starting structure."]}, "run_times": {"this_property": ["HSE06 single point with band energies (14 atoms, 24 k-points, bands at 1 k-point): 39 s on 16 vCPUs (AMD EPYC).", "r²SCAN single point with independent-particle optics, 2 runs (14 atoms, 75 k-points): 19 s (1 k-point for the optics, 38 empty bands) and 5.1 min (60 empty bands) on 4 vCPUs (Intel Xeon).", "Together these used 32 vCPU-minutes."]}}